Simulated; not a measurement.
{"formula": "TbPdSb", "space_group": "P6_3/mmc", "property": "orbital make-up of the electronic states", "method": {"name": "r²SCAN, with Löwdin's projections of the states", "program": "our DFT code", "known_error": "In our tests on 61 crystals, our DFT code and VASP agreed within 0.05 eV on a centre and 1 point on a share nine times in ten, but another choice of orbitals often changes a share by 10 to 60% of itself, and typically moves a centre by 0.1 eV, or by 0.3 for an early metal's d and 0.7 for a metal's p."}, "notes": ["Our DFT code projects the states on free atoms' orbitals, made orthogonal by Löwdin's method, and our own script averages over energy, so counts and shares are approximate.", "A shell's centre is the mean energy of the middle 80% of its filled states, over all its element's atoms, and its marks are the means around their 10% and 90% points. Its count includes its share of the bonds, so a formally empty shell has one too.", "Energies are from the Fermi level, and states are counted down to −12 eV, or −17 for Tb 5d, Sb 5s and Sb 5p. A shell may have gaps between its marks, so its centre is a mean and needn't be a level. Weight in a distant band can pull a mark far out, and the centre too.", "Densities of states are of both spins, and are converged to about 5%, except beside narrow peaks and in dips. Those at the Fermi level are averaged over about 0.1 eV, so beside a steep edge they take in its tail.", "The rest of the states lies in shells that aren't named, such as most elements' outer s, or in no orbital, as between the atoms. Most metals' empty p shells aren't projected on, so their neighbours' counts and shares take in part of that weight.", "The d shell of Tb is wide enough to take in part of the neighbours' states, so its weight in the filled states and at the Fermi level can be too high.", "These states are calculated without spin–orbit coupling, which would split Sb 5p.", "The remaining notes are on the crystal's structure and ground state.", "A real form can lie above another if it is made at high pressure or temperature. DFT can also misrank two forms, as r²SCAN puts rutile above anatase, and hcp Co above bcc.", "Tb is calculated as trivalent, with its 4f electrons held in the core, so their moment and levels are left out. Its PAW file is pslibrary's, regenerated with an added f projector that was set by agreement with VASP.", "The ground state's values with spin–orbit coupling are our DFT code's without it, plus the changes that VASP finds in r²SCAN, since our DFT code can't add it with our PAW files that hold 4f electrons in the core."], "values": {"filled_shells": {"Tb 5d": {"electrons_per_atom": 2.0, "centre_eV": -3.09, "lower_mark_eV": null, "upper_mark_eV": -1.0}, "Pd 4d": {"electrons_per_atom": 9.4, "centre_eV": -3.65, "lower_mark_eV": -5.1, "upper_mark_eV": -2.1}, "Sb 5s": {"electrons_per_atom": 1.5, "centre_eV": -10.51, "lower_mark_eV": -11.0, "upper_mark_eV": -7.2}, "Sb 5p": {"electrons_per_atom": 3.8, "centre_eV": -3.57, "lower_mark_eV": -5.6, "upper_mark_eV": -1.2}}, "states_at_the_fermi_level_per_eV_per_atom": 0.3, "mean_states_per_eV_per_atom_in_ranges_from_the_fermi_level": {"−1.5 to 0 eV": 0.4, "−0.3 to 0 eV": 0.093, "0 to 0.3 eV": 0.84, "0 to 1.5 eV": 0.48}, "shares_at_the_fermi_level_percent": {"Tb 5d": 69, "Pd 4d": 12, "Sb 5p": 6, "Sb 5s": 1, "the rest": 11}, "states_at_the_fermi_level_per_eV_per_atom_of_its_element": {"Tb 5d": 0.61, "Pd 4d": 0.11, "Sb 5s": 0.011, "Sb 5p": 0.057}}, "structure": {"cell": {"a": 4.539, "c": 7.691}, "sites": [["Tb", "2a", 0, 0, 0], ["Pd", "2c", "1/3", "2/3", 0.25], ["Sb", "2d", "1/3", "2/3", 0.75]], "relaxed_in": "r²SCAN", "starting_structure": "a calculated one from the Materials Project"}, "ground_state": {"method": "r²SCAN", "program": "our DFT code", "energy_above_hull_meV_per_atom": 118, "magnetic_order_without_4f_moments": "none"}, "notes_on_the_results": {"notes": ["Part of Tb 5d lies far down, among the s bands, which pull its lower mark down to −7.8 eV, so that isn't given as a value.", "Within 1.5 eV of the Fermi level the density of states, per eV and atom and averaged over about 0.1 eV, is highest (1.06) at −1.10 eV. Within 1.5 eV of the Fermi level it is lowest (0.063) at −0.20 eV.", "The remaining notes are on the crystal's structure and ground state.", "The crystal lies 118 meV per atom above another structure of this formula, one built by analogy with a form of TbPtSb, in space group F-43m."]}, "run_times": {"this_property": ["Our DFT code, r²SCAN single point with density of states (6 atoms, 405 k-points, 2,601-point k-mesh for the density of states): 30 s on 4 vCPUs (AMD EPYC)."]}}